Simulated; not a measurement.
{"formula": "Ca2Zn2Sn", "space_group": "Cmmm", "property": "optical response and colour of a metal", "method": {"name": "r²SCAN", "program": "dft", "known_error": "In our tests on 21 metals, its reflectance near 633 nm missed the measured one by 4 percentage points in the median, but by 19 to 28 in copper, TiN and AuAl₂, and in an earlier test by 38 in VN."}, "notes": ["The spectrum is that of independent particles, without local fields or spin–orbit coupling. The free electrons' damping isn't calculated, but taken as 0.1 eV. The transitions between bands are smeared by 0.1 eV, and their lifetimes, which would smooth peaks and dips, are left out.", "A reflectance is a flat surface's at normal incidence, and the colour is that of its mirror reflection in daylight. They and ε are means over polarisations. The film is free-standing and has that mean ε, and the sunlight is AM1.5G. The sphere is far smaller than the wavelength, and a value for a range is a mean over photon energy. The dip is the lowest clear local minimum from 390 to 750 nm, and its place is only rough.", "The lowest plasmon is taken as the first energy at which ε₁ rises through zero with an ε₂ under 2, or under 5 if that zero is sharp. The strongest peak of energy loss can lie far higher. Over 8 eV ε₁ often grazes zero, so the plasmon can be many eV wide, and another zero could have counted. Its energy hasn't been tested against measurement."], "values": {"unscreened_plasma_energy_of_free_electrons_eV": 5.03, "least_unscreened_plasma_energy_over_polarisations_eV": 3.08, "polarisation_of_plasmon_and_onset": "along c", "lowest_plasmon_eV": 12.09, "interband_onset_eV": null, "reflectance_percent": {"450 nm": 42, "550 nm": 57, "633 nm": 69, "650 nm": 70}, "permittivity_at_633_nm": {"ε1": -10, "ε2": 14}, "dip_in_reflectance": {"wavelength_nm": 420, "reflectance_percent": 40}, "interband_ε2": {"0.5 eV": 28, "0.75 eV": 21, "1 eV": 18, "1.25 eV": 19, "1.5 eV": 28, "2 eV": 12, "3 eV": 9.8, "5 eV": 4.8}, "plasmonic_quality_−ε1/ε2_at_633_nm": 0.75, "colour_CIELAB": {"L*": 80, "a*": 6, "b*": 17, "C*": 18}, "sunlight_absorbed_by_an_opaque_piece_percent": 37, "daylight_through_a_10_nm_film_percent": 39, "width_of_hyperbolic_range_eV": 0.0, "absorption_of_a_small_sphere_in_water_um2_per_um3": {"400 to 700 nm": 26, "700 to 1350 nm": 3.9}, "mean_interband_ε2_from_800_to_2500_nm": 21}, "structure": {"cell": {"a": 4.569, "b": 13.943, "c": 3.702}, "sites": [["Ca", "4i", 0, 0.1207, 0], ["Zn", "4j", 0, 0.2938, 0.5], ["Sn", "2c", 0.5, 0, 0.5]], "relaxed_in": "r²SCAN", "starting_structure": "a calculated one from the Alexandria database"}, "ground_state": {"method": "r²SCAN", "program": "dft", "energy_above_hull_meV_per_atom": 65, "magnetic_order": "none"}, "notes_on_the_results": {"notes": ["The free electrons' plasma energy is 5.03 eV (3.9 along a, 3.1 along b and 7.1 along c). The plasmon is given for light polarised along c, where the crystal conducts best. That polarisation's ε₁ first rises through zero at 2.56 eV, but with an ε₂ of 4.2 that is too damped to count as a plasmon. With such a loss a zero counts only if its width is under a fifth of its energy, and this one's width is 0.95 eV. The lowest zero that is sharp, or has little loss, is the plasmon at 12.09 eV.", "Up to 8 eV, the mean ε₂ of the transitions between bands has local peaks of 28 at 1.5 eV and 11 at 3.3 eV. For light polarised along c, the ε₂ of the transitions between bands is already over 1 at 0.3 eV, the lowest energy that is looked at, so no onset is given. A clear window, in which it stays under 1 just above the plasmon, is looked for only where the plasmon lies under 5 eV.", "At 633 nm, by axis, ε is −4.4 + 13i along a, −18 + 25i along b and −8.3 + 3.2i along c. Depending on the polarisation, it reflects 55% along a, 73% along b and 80% along c, a contrast of 26 points by the unrounded values.", "Between 0.5 and 5 eV, a small sphere of it in water absorbs with its most prominent peak at 2.30 eV, where its cross-section for each volume is 39 μm² per μm³ and ε is −3.3 + 3.2i for the polarisation that absorbs most. By 5 eV that cross-section has risen further, to 112. The sphere's plasmon needs ε₁ near −3.5 and a small ε₂.", "From 2.33 eV to 3.46 eV, ε₁ is negative for one polarisation and positive for another, and that is the widest of several such stretches. But to count as hyperbolic it has to be larger in size than ε₂ in both, and no such range is 0.05 eV wide. Within that stretch it comes nearest at 3.20 eV, where ε is 3.5 + 11i along a, −6.7 + 13i along b and 1.3 + 8.4i along c."]}, "run_times": {"this_property": ["r²SCAN single point with independent-particle optics (5 atoms, 480 k-points, 120-point k-mesh for the optics, 75 bands, k·p interpolation between the k-points): 40 s on 4 vCPUs (AMD EPYC)."]}}